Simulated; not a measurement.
{"formula": "Sr(BF4)(PF6)", "space_group": "P-62m", "property": "spin–orbit splittings at the band edges", "method": {"name": "r²SCAN with spin–orbit coupling", "program": "dft", "known_error": "In our tests on 11 semiconductors with no atom heavier than tellurium, r²SCAN's split-off energies were typically 5% under the measured ones (in Carrier and Wei, arXiv:cond-mat/0403409), while its gaps are usually too narrow, and its spin splittings have had only one test against measurement (Sakano et al., arXiv:1205.3005)."}, "notes": ["The bands, and so the gap, were made self-consistent with spin–orbit coupling, with no atom moved.", "The remaining notes are on the crystal's structure and ground state.", "The gap of a halide in r²SCAN is typically 25 to 35% too narrow, by our tests."], "structure": {"cell": {"a": 10.005, "c": 5.909}, "sites": [["Sr", "1a", 0, 0, 0], ["Sr", "2d", "1/3", "2/3", 0.5], ["B", "3g", 0.2485, 0, 0.5], ["P", "3f", 0.5589, 0, 0], ["F", "3f", 0.4006, 0, 0], ["F", "3f", 0.7199, 0, 0], ["F", "6i", 0.1685, 0, 0.3064], ["F", "6k", 0.1312, 0.3955, 0.5], ["F", "12l", 0.1329, 0.6268, 0.1942]], "relaxed_in": "r²SCAN", "starting_structure": "a guess, made by putting other elements into another crystal's structure, and relaxing or resizing it with learned potentials"}, "values": {"r²SCAN_gap_without_the_coupling_eV": 8.64, "r²SCAN_gap_with_the_coupling_eV": 8.63, "valence_top_at": "Γ", "conduction_bottom_at": "Γ", "valence_spin_splitting_meV": 0, "valence_spin_splitting_coefficient_α_eV_Å": "under 0.05", "conduction_spin_splitting_meV": 0, "conduction_spin_splitting_coefficient_α_eV_Å": "under 0.05"}, "ground_state": {"method": "r²SCAN", "program": "dft", "energy_above_hull_meV_per_atom": 0, "magnetic_order": "none"}, "notes_on_the_results": {"notes": ["Without the coupling, neither edge is a threefold level that lies clear of the other bands, so no split-off energy is given.", "Spins at the valence edge: the band's two branches lie within 1 meV of each other. Near Γ they have no splitting that is linear in k, or one with a coefficient under 0.05 eV Å.", "Spins at the conduction edge: the band's two branches lie within 1 meV of each other. Near Γ they have no splitting that is linear in k, or one with a coefficient under 0.05 eV Å."]}, "run_times": {"this_property": ["r²SCAN+SOC single point with band energies (39 atoms, 36 k-points, with a search for the band edges over many further k-points): 2.0 min on 16 vCPUs (AMD EPYC)."]}}